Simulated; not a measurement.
{"formula": "ZrNi2Al5", "space_group": "I4/mmm", "property": "electron–phonon coupling and superconductivity", "method": {"name": "Harmonic phonons and their coupling to the electrons by linear response in r²SCAN, without spin–orbit coupling, and then the isotropic Eliashberg equations, with an assumed μ* of 0.13, the conventional value (arXiv:cond-mat/9604124), which we take at the phonons' root mean square energy", "program": "dft", "known_error": "In our tests on 39 superconductors it gave 0.3 to 5.5 times the measured transition temperature, and typically 1.3 times, on 20 its λ was typically 1.5 times the value inferred from experiment, and a few metals that hardly superconduct, or don't, got transitions of up to 12 K."}, "notes": ["The mesh of phonons stands for a supercell 11 Å wide. The electrons' smearing of 0.4 eV, with which the phonons were calculated, can hide a weak charge-density wave. For the sums over the Fermi surface, the phonons and their coupling were interpolated onto a much denser mesh.", "A transition temperature of zero means that none was found down to 0.1 K."], "caution": "Some of these results are doubtful; see the notes after them.", "structure": {"cell": {"a": 3.999, "c": 14.469}, "sites": [["Zr", "2a", 0, 0, 0], ["Ni", "4e", 0, 0, 0.2394], ["Al", "2b", 0, 0, 0.5], ["Al", "8g", 0, 0.5, 0.1483]], "relaxed_in": "r²SCAN", "starting_structure": "a calculated one from the Materials Project"}, "values": {"electron_phonon_coupling_lambda": 0.21, "lambda_by_the_element_that_moves": {"Zr": 0.03, "Ni": 0.08, "Al": 0.1}, "three_lowest_branches_share_of_lambda_percent": 29, "most_strongly_coupled_share_of_the_zone_that_gives_half_of_lambda_percent": 43, "superconducting_temperature_K": 0.0, "superconducting_temperature_at_other_mu_star_K": {"0.10": 0, "0.16": 0}, "superconducting_temperature_anisotropic_K": 0.0, "sommerfeld_coefficient_with_phonon_enhancement_mJ_per_K2_per_mol_of_formula_units": 6.6, "states_of_both_spins_at_fermi_level_per_eV_per_atom": 0.29, "plasma_energy_eV": 4.2, "root_mean_square_fermi_speed_1e6_m_per_s": 0.58, "coupling_weighted_logarithmic_mean_phonon_energy_meV": 23, "coupling_weighted_root_mean_square_phonon_energy_meV": 28, "lambda_times_mean_square_phonon_energy_meV2": 160, "phonon_energy_below_which_half_of_lambda_lies_meV": 22, "highest_phonon_energy_meV": 51}, "ground_state": {"method": "r²SCAN", "program": "dft", "energy_above_hull_meV_per_atom": 3, "magnetic_order": "none"}, "notes_on_the_results": {"notes": ["With an eighth of the points on the mesh for the Fermi surface, λ comes out 5% lower. The full mesh's density of states is within 3% of the converged one. The phonons' own mesh wasn't refined. The phonons were calculated directly at none of the wavevectors that would double the primitive cell, so an instability there could be missed."]}, "run_times": {"this_property": ["r²SCAN single point, 2 runs (8 atoms): 4 s (72 k-points) and 11 s (800 k-points) on 4 vCPUs (AMD EPYC).", "r²SCAN relaxation (8 atoms, 400 k-points, 2 steps): 8 s on 4 vCPUs (AMD EPYC).", "r²SCAN DFPT electron–phonon coupling with its ground state, Boltzmann resistivity and Eliashberg equations (8 atoms, 243 k-points, 9-point q-mesh, 4,608-point fine k- and q-mesh): 39 min on 16 vCPUs (AMD EPYC).", "Together these used 11 vCPU-hours."]}}